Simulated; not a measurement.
{"formula": "FePt4", "space_group": "I4/m", "property": "surface energy and work function", "of": {"face": "(1 1 0)", "termination": "half a plane of Fe, with Pt at 0.84 Å beneath it as cut"}, "method": {"name": "r²SCAN on a slab", "program": "dft", "known_error": "In our r²SCAN tests on four faces of Fe and Ni, work functions were 0.25 to 1.0 eV too low, and Fe's mean surface energy matched measurement; other magnets' are untested."}, "notes": ["The slab was started in the crystal's magnetic order, and no other was tried at the face.", "The surface stress is rough: in our test on one face of a metal, it went from 0.8 to 1.9 N/m with the mesh and the thickness.", "The moments are sizes, for each element's outermost atoms, however deep those lie. Each is within a sphere whose radius is about 0.4 of its atom's shortest bond, so a change in that bond at the face changes the value by that alone.", "The cut leaves half of one plane on each side, and a face that ends in a whole plane can have very different values.", "The cut breaks 35.2 Fe–Pt (2.73 to 2.76 Å) and 23.4 Pt–Pt (2.72 to 2.75 Å) bonds per nm², for the two new faces together.", "The slab is bare and stoichiometric. A learned potential (PET-OMat) chose its cut and starting positions, from which r²SCAN relaxed it. A reconstruction may have been missed, and no other thickness was tried.", "The values leave out spin–orbit coupling.", "The remaining notes are on the crystal's structure and ground state.", "r²SCAN puts the magnetic metals Cr, Fe and Co too low in energy beside many of their compounds, so one that has been made can seem unstable, most of all where that element is among its competing phases.", "r²SCAN can give a metal moments that are too large, or that the real one lacks, and can choose the wrong order."], "values": {"surface_energy_J_per_m2": 2.11, "work_function_eV": 4.8, "tensile_surface_stress_averaged_over_directions_N_per_m": 2.6, "outer_atoms_move_out_from_slab_middle_A": {"Fe": -0.32}, "moment_within_spheres_of_topmost_atoms_μB": {"Fe": 3.49, "Pt": 0.26}, "their_moment_within_spheres_in_the_crystal_μB": {"Fe": 3.46, "Pt": 0.38}}, "structure": {"cell": {"a": 6.153, "c": 3.921}, "sites": [["Fe", "2a", 0, 0, 0], ["Pt", "8h", 0.2019, 0.3957, 0]], "relaxed_in": "r²SCAN", "starting_structure": "a calculated one from the Alexandria database", "slab": {"atoms": 30, "thickness_A": 13.1, "surface_cell": {"a": 4.77, "b": 7.32, "gamma": 77.8}}}, "ground_state": {"method": "r²SCAN", "program": "dft", "energy_above_hull_meV_per_atom": 65, "magnetic_order": "ferromagnetic"}, "notes_on_the_results": {"notes": ["Another cut of this face gives 2.08 J/m², as the mean of its two sides."]}, "run_times": {"this_property": ["The learned potential PET-OMat, first guess at the structure, which DFT may not use (5 atoms): 7 s on 4 vCPUs (AMD EPYC).", "The learned potential PET-OMat, screening and relaxations of candidate slabs, 3 runs (at most 96 atoms): from 35 s (1 face) to 3.7 min (15 faces) on 16 vCPUs (AMD EPYC), summing to 5.0 min.", "r²SCAN relaxation in a fixed cell (25 atoms, 40 k-points, spin-polarised, cell with vacuum, 4 steps): 3.5 min on 16 vCPUs (Intel Xeon).", "r²SCAN single point (25 atoms, 96 k-points, spin-polarised, cell with vacuum): 6 s on one H100 GPU.", "r²SCAN single point (5 atoms, 2,784 k-points, spin-polarised): 1.9 min on 4 vCPUs (Intel Xeon 6975P-C).", "r²SCAN relaxation in a fixed cell, 4 runs (spin-polarised, cell with vacuum): from 31 s (15 atoms, 100 k-points, 5 steps) to 2.5 min (40 atoms, 32 k-points, 6 steps) on 16 vCPUs, summing to 7.1 min.", "r²SCAN single point, 8 runs (spin-polarised): from 26 s (5 atoms, 2,940 k-points) to 4.3 min (40 atoms, 72 k-points, cell with vacuum) on 16 vCPUs, summing to 13 min.", "Together these used 7.8 vCPU-hours and 6 s of an H100.", "These runs were for 5 cuts of its faces together."]}}